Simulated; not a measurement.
{"formula": "HoCoSi", "space_group": "Pnma", "property": "plasma frequency and Fermi velocity", "method": {"name": "r²SCAN", "program": "Our DFT code and BoltzTraP2 26.3.1", "known_error": "In our tests on 28 metals, its plasma frequencies missed the measured ones by 13% in the median and were mostly too high, most of all in the magnets Fe and FeSn, at 1.7 and 2.6 times the measured."}, "notes": ["BoltzTraP2 interpolated the bands from 793 irreducible k-points. The sums over the Fermi surface are at 300 K, without spin–orbit coupling. The plasma frequency is Drude's, unscreened. All electrons are taken to have one mean free path λ, which isn't calculated. Correlations that make electrons heavier are left out.", "These are the figures of the magnetic order that is given, and can change much with that order.", "The remaining notes are on the crystal's structure and ground state.", "A real form can lie above another if it is made at high pressure or temperature. DFT can also misrank two forms, as r²SCAN puts rutile above anatase, and hcp Co above bcc.", "Ho is calculated as trivalent, with its 4f electrons held in the core, so their moment and levels are left out. Its PAW file is pslibrary's, regenerated with an added f projector that was set by agreement with VASP.", "r²SCAN puts the magnetic metals Cr, Fe and Co too low in energy beside many of their compounds, so one that has been made can seem unstable, most of all where that element is among its competing phases.", "r²SCAN can give a metal moments that are too large, or that the real one lacks, and can choose the wrong order."], "caution": "The crystal's structure or ground state is in some doubt; see the notes after the results.", "values": {"plasma_frequency_eV": 2.22, "rms_fermi_velocity_1e5_m_per_s": 2.11, "resistivity_times_mean_free_path_1e-16_ohm_m2": 22.6, "lowest_plasma_frequency_eV": 1.91, "highest_plasma_frequency_eV": 2.53, "resistivity_times_mean_free_path_along_best_axis_1e-16_ohm_m2": 18.2, "resistivity_times_mean_free_path_along_worst_axis_1e-16_ohm_m2": 29.4}, "structure": {"cell": {"a": 6.864, "b": 4.19, "c": 6.825}, "sites": [["Ho", "4c", 0.021, 0.25, 0.1912], ["Co", "4c", 0.3491, 0.25, 0.9317], ["Si", "4c", 0.1943, 0.25, 0.6054]], "relaxed_in": "r²SCAN", "starting_structure": "a calculated one from the Materials Project"}, "ground_state": {"method": "r²SCAN", "program": "our DFT code", "energy_above_hull_meV_per_atom": 34, "magnetic_order_without_4f_moments": "antiferromagnetic"}, "notes_on_the_results": {"notes": ["The plasma frequency is 2.53 eV along b, 2.19 along c and 1.91 along a, with a root mean square of 2.22. On their own k-mesh, these sums have 0.69 states per eV and atom at the Fermi level.", "The resistivity times λ is 18.2 × 10⁻¹⁶ Ω m² along b, 22.9 along c and 29.4 along a, with a harmonic mean of 22.6.", "The remaining notes are on the crystal's structure and ground state.", "The crystal lies 34 meV per atom above another structure of this formula, one built by analogy with a form of HoFeSi, in space group P4/nmm."]}, "run_times": {"this_property": ["Our DFT code, r²SCAN single point with band energies, 6 runs (12 atoms, 450 k-points, spin-polarised): from 30 s (bands at 117 k-points) to 46 s (bands at 298 k-points) on 16 vCPUs (AMD EPYC), summing to 3.8 min.", "BoltzTraP2, band interpolation and Boltzmann transport, 3 runs (12 atoms, 10 bands): from 3 s (117 irreducible k-points) to 5 s (793 irreducible k-points) on 4 vCPUs (Intel Xeon), summing to 11 s.", "Together these used 61 vCPU-minutes."]}}